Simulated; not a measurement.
{"formula": "BaCuN", "space_group": "C2/c", "property": "band gap", "method": {"name": "HSE06, without phonons or spin–orbit coupling, but for the values that name the coupling", "program": "dft", "known_error": "In our tests on 80 compounds of Cu or Ag, HSE06 missed the measured gap by 0.35 eV on average, and was usually too narrow."}, "notes": ["HSE06's band edges were sought on its k-mesh, at points where the ground state's bands lie at or near their edges, and where its own levels pointed to a narrower gap. So a place that symmetry doesn't fix is usually taken from those bands, and is only rough.", "The change that spin–orbit coupling makes to the gap is from HSE06 made self-consistent with it.", "Coordinates of k are in the reciprocal axes of the conventional cell."], "caution": "The crystal's structure or ground state is in some doubt; see the notes after the results.", "structure": {"cell": {"a": 14.402, "b": 5.574, "c": 9.494, "beta": 102.79}, "sites": [["Ba", "4e", 0, 0.2827, 0.25], ["Ba", "8f", 0.1684, 0.2383, 0.6292], ["Cu", "4c", 0.25, 0.25, 0], ["Cu", "8f", 0.0743, 0.2315, 0.9413], ["N", "4a", 0, 0, 0], ["N", "8f", 0.1587, 0.457, 0.8942]], "relaxed_in": "r²SCAN", "starting_structure": "a measured one from the Crystallography Open Database"}, "values": {"band_gap_eV": 0.56, "gap_type": "direct", "valence_top_at": "near k = (1, 0.01, 0)", "conduction_bottom_at": "near k = (1, 0.01, 0)", "least_direct_gap_eV": 0.56, "band_gap_with_spin_orbit_eV": 0.56, "least_direct_gap_with_spin_orbit_eV": 0.56}, "ground_state": {"method": "r²SCAN", "program": "dft", "energy_above_hull_meV_per_atom": 0, "band_gap_eV": 0.0, "magnetic_order": "none"}, "notes_on_the_results": {"notes": ["The structure was relaxed as a metal's, since r²SCAN leaves it no gap.", "The remaining notes are on the crystal's structure and ground state.", "The ground state's bands, in r²SCAN, touch or overlap only slightly, and that functional can close a real gap."]}, "run_times": {"this_property": ["HSE06 single point with band energies, 11 runs (18 atoms): from 27 s (15 k-points, bands at 3 k-points) to 73 s (50 k-points, bands at 15 k-points) on 16 vCPUs (AMD EPYC), summing to 9.8 min.", "HSE06 single point, 3 runs (18 atoms): from 57 s (15 k-points) to 3.7 min (50 k-points) on 16 vCPUs (AMD EPYC), summing to 6.5 min.", "r²SCAN+SOC single point with band energies (18 atoms, 72 k-points, with a search for the band edges over many further k-points): 59 s on 16 vCPUs (AMD EPYC).", "HSE06+SOC single point with band energies, 2 runs (18 atoms, 30 k-points): 6.7 min (bands at 3 k-points) and 12 min (bands at 14 k-points) on 16 vCPUs (AMD EPYC).", "Together these used 9.5 vCPU-hours."]}}